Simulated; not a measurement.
{"series": "A radical breaks one of a surface atom's bonds (the etchant: H; the surface: Si₀.₅Ge₀.₅(100)-(2×1), with one Cl on each dimer atom; the site: 3; the atom's end groups at first: Cl; the atom that the radical attacks: the reacting one; the kind of bond: one to the solid; the earlier steps' gas: Cl₂)", "what_changes": "the number of earlier steps on that atom, and where an atom has unlike bonds the one that breaks", "about": "These values are gathered from the members' own records, and the series may have further members that aren't given here. A pair of members is compared in the methods that have both. The methods disagree on it if two put it in opposite orders, each by more than any stated margin, and it's otherwise too close to tell if one is within that margin. Signs are counted likewise. A percentage is null where the mean size is within the margin. Agreement between methods doesn't show that they're right.", "quantities": [{"quantity": "the largest rise on the whole way from the reactants to the products, any desorption included, in eV", "methods_and_checks": ["Plane-wave PAW DFT on slabs in VASP 6.6.1, with no zero-point terms. A learned potential proposed the structures, r²SCAN+rVV10 converged them, and any other method is a single point on those. For five abstractions of H from silanes and germane by H or Br atoms in the gas, whose measured activation energies are 0.03 to 0.22 eV, r²SCAN+rVV10 and HSE06-D3(BJ) gave no barrier, and CCSD(T) on r²SCAN+rVV10's paths was 67% too low, so all missed our mark. The highest step of one atom's removal didn't predict the measured activation energies of eight whole etches of Si and SiO₂, and missed our mark. Three of those, all by halogens or their atoms, had a stage for which no path to a stable product was found, and the other five were off by 0.8 eV on average (about 80%). These checks, and any counts of repeated searches, are from calculations in our DFT code, another code. The quickest 26 of 28 steps that were searched afresh in both codes had the same sort of outcome, though in one a search found only a part of the path. Their r²SCAN+rVV10 barriers and other energies differed by a mean 0.018 eV (under 2%), and by at most 0.05 eV but for two reaction energies (0.13 and 0.28 eV), whose searches probably found different products. The other 2 weren't compared. RPBE has no dispersion term, so can put a state that dispersion binds, as it does a large adsorbed molecule, far too high. The methods' agreement is therefore also counted without it. A value “on a cluster” is a hybrid's on the slab, corrected to the named method on a cluster that is cut from it, and so isn't independent of that hybrid's."], "members": [{"member": "0, (*Ge)₂(*SiCl)GeCl, bond to *Ge (a back bond)", "note": "No saddle was found. Its own record lists a doubt.", "r²SCAN+rVV10": 0.0}, {"member": "2, (*Ge)GeCl₃, bond to *Ge (a back bond)", "note": "Its own record lists a doubt. Earlier steps left its group in a pit, and the value includes the relief of any strain there. Its layer is crowded, and the value includes that strain or its relief.", "r²SCAN+rVV10": 0.35, "HSE06-D3(BJ)": 0.42, "rev-vdW-DF2": 0.35, "RPBE": 0.44}]}, {"quantity": "the reaction energy, in eV", "methods_and_checks": ["Plane-wave PAW DFT on slabs in VASP 6.6.1, with no zero-point terms. A learned potential proposed the structures, r²SCAN+rVV10 converged them, and any other method is a single point on those. For five abstractions of H from silanes and germane by H or Br atoms in the gas, whose measured activation energies are 0.03 to 0.22 eV, r²SCAN+rVV10 and HSE06-D3(BJ) gave no barrier, and CCSD(T) on r²SCAN+rVV10's paths was 67% too low, so all missed our mark. The highest step of one atom's removal didn't predict the measured activation energies of eight whole etches of Si and SiO₂, and missed our mark. Three of those, all by halogens or their atoms, had a stage for which no path to a stable product was found, and the other five were off by 0.8 eV on average (about 80%). These checks, and any counts of repeated searches, are from calculations in our DFT code, another code. The quickest 26 of 28 steps that were searched afresh in both codes had the same sort of outcome, though in one a search found only a part of the path. Their r²SCAN+rVV10 barriers and other energies differed by a mean 0.018 eV (under 2%), and by at most 0.05 eV but for two reaction energies (0.13 and 0.28 eV), whose searches probably found different products. The other 2 weren't compared. RPBE has no dispersion term, so can put a state that dispersion binds, as it does a large adsorbed molecule, far too high. The methods' agreement is therefore also counted without it. A value “on a cluster” is a hybrid's on the slab, corrected to the named method on a cluster that is cut from it, and so isn't independent of that hybrid's."], "members": [{"member": "0, (*Ge)₂(*SiCl)GeCl, bond to *Ge (a back bond)", "note": "Its own record lists a doubt. It's to the lowest product found. The path's own is -0.97 eV in r²SCAN+rVV10.", "r²SCAN+rVV10": -1.02, "HSE06-D3(BJ)": -0.92, "rev-vdW-DF2": -1.17, "RPBE": -0.81}, {"member": "2, (*Ge)GeCl₃, bond to *Ge (a back bond)", "note": "Its own record lists a doubt. Earlier steps left its group in a pit, and the value includes the relief of any strain there. Its layer is crowded, and the value includes that strain or its relief.", "r²SCAN+rVV10": -2.89, "HSE06-D3(BJ)": -2.72, "rev-vdW-DF2": -2.79, "RPBE": -4.59}], "agreement": {"margin": 0.03, "all methods but RPBE": {"on_each_member's_sign": {"agree": 2, "disagree": 0}, "on_each_pair's_order": {"agree": 1, "disagree": 0}}, "all methods": {"on_each_member's_sign": {"agree": 2, "disagree": 0}, "on_each_pair's_order": {"agree": 1, "disagree": 0}}, "HSE06-D3(BJ) against r²SCAN+rVV10": {"on_each_member's_sign": {"agree": 2, "disagree": 0}, "on_each_pair's_order": {"agree": 1, "disagree": 0}, "mean_difference": 0.135, "mean_absolute_difference_as_percent_of_the_mean_size": 6.9, "mean_absolute_difference_in_changes_between_members_as_percent_of_their_mean_size": 3.7}, "rev-vdW-DF2 against r²SCAN+rVV10": {"on_each_member's_sign": {"agree": 2, "disagree": 0}, "on_each_pair's_order": {"agree": 1, "disagree": 0}, "mean_difference": -0.025, "mean_absolute_difference_as_percent_of_the_mean_size": 6.4, "mean_absolute_difference_in_changes_between_members_as_percent_of_their_mean_size": 13.4}, "RPBE against r²SCAN+rVV10": {"on_each_member's_sign": {"agree": 2, "disagree": 0}, "on_each_pair's_order": {"agree": 1, "disagree": 0}, "mean_difference": -0.745, "mean_absolute_difference_as_percent_of_the_mean_size": 48.8, "mean_absolute_difference_in_changes_between_members_as_percent_of_their_mean_size": 102.1}}}]}